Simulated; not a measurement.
{"material": "amorphous Ge₂₄Se₅₆S₂₀", "family": "selector and phase-change alloys", "design": {"base": "Se", "second": "Ge", "second_percent": 24, "third": "S", "third_percent": 20, "fourth": null, "fourth_percent": 0}, "nominal_atomic_percent": {"Ge": 24.0, "S": 20.0, "Se": 56.0}, "method": "One cell of this glass, which learned potentials quenched from the melt and DFT then relaxed. One cell's values scatter about the glass's. The melts were cooled under a load, which was chosen to bring six trial glasses near their measured densities. So fast a quench leaves more disorder than a real glass has, and the composition may really crystallise or unmix. VASP then calculated the cells in r²SCAN+rVV10 at one k-point, without spin. A cell counts as relaxed if no force is over 0.15 eV/Å. A learned potential proposes how the ions follow a strain or a field, and directions in which it slides are pinned. That can leave one cell's modulus a fifth too high. The moduli are Voigt's averages, an upper bound. Neighbours are counted within 0.4 Å of the sum of their covalent radii but not across four-membered rings, and their means are over the atoms. The mean bond length averages each kind of bond's median. The formation energy is from the elements' crystals and molecules, whose runs had their own cutoff and k-meshes, with no correction. The electrons' responses are plain r²SCAN's. The spectrum is of independent electrons on a finer mesh, with the empty bands raised by HSE06's shift. Tauc's line is fitted where α is 100,000 to 400,000 per cm. The index is at 1550 nm, from that spectrum alone. The index leaves out the defects' absorption, below the Tauc gap or under 0.25 eV in r²SCAN. A nearly gapless cell's index can be a fifth from the others'.", "check_against_measurements": {"summary": "Against measurements on chalcogenide films and glasses, this method's mean error, and its root-mean-square error in a change, were: density 3% low and 4% (32 cases, and 1 with no value); Young's modulus 14% low and 20% (32 cases); index 7% high and 11% (18 cases); dielectric constant κ 4% high and 24% (8 cases, and 2 with no value); Tauc gap 22% low and 29% (27 cases). Over amorphous materials of all sorts, they were 1% high and 2% for 50 bond lengths, and 1% high and 13% for 53 coordination numbers. Between like materials the Tauc gap did no better than predicting no change. There were too few cases to judge dielectric constant κ. No formation energy or thermal conductivity was compared.", "properties": {"density": {"bar": "met", "least_change_taken_as_resolved": "10%"}, "Young's modulus": {"bar": "missed, with an error in a change of 20%, against a bar of 13% and 44% for predicting no change", "least_change_taken_as_resolved": "22%"}, "refractive index": {"bar": "missed, with an error in a change of 11%, against a bar of 3.5% and 22% for predicting no change", "least_change_taken_as_resolved": "13%"}, "mean bond length": {"bar": "missed, with an error in a change of 2.7% among films, against a bar of 2% and 22% for predicting no change", "least_change_taken_as_resolved": "4%"}, "mean coordination number": {"bar": "missed, with an error in a change of 13% (15% among films), against a bar of 10% and 69% for predicting no change", "least_change_taken_as_resolved": "17%"}}, "failed": {"Tauc gap, between like materials": "an error in a change of 29%, against a bar of 9% and 24% for predicting no change"}}, "atoms_in_the_cell": {"Ge": 24, "S": 20, "Se": 56}, "density_g_per_cm3": 3.853, "youngs_modulus_gpa": 16.473, "mean_coordination": 2.48, "mean_bond_length_angstrom": 2.33, "formation_energy_ev_per_atom": -0.16, "static_dielectric_constant": 7.457, "refractive_index": 2.385, "tauc_gap_ev": 1.909, "bulk_modulus_gpa": 13.131, "shear_modulus_gpa": 6.38, "electronic_dielectric_constant": 5.725, "hse06_gap_between_levels_at_gamma_ev": 1.872, "failures": [], "structure_from_the_learned_potential": {"cubic_cell_side_angstrom": 14.373, "positions_angstrom": {"Ge": [[0.258, 3.263, 0.642], [8.823, 2.553, 12.267], [3.778, 4.377, 4.843], [6.116, 3.812, 10.506], [13.262, 11.226, 4.152], [0.169, 7.609, 11.091], [1.295, 0.25, 13.23], [9.882, 2.64, 4.335], [6.559, 3.741, 3.096], [7.975, 9.423, 1.257], [12.14, 8.772, 12.524], [12.001, 1.816, 2.388], [9.181, 10.565, 12.498], [13.222, 4.889, 8.876], [5.551, 6.728, 1.318], [8.866, 9.536, 7.016], [2.731, 8.986, 9.113], [10.572, 5.458, 6.732], [1.664, 13.263, 4.113], [11.601, 9.393, 1.638], [4.335, 3.325, 8.336], [12.193, 1.418, 13.168], [9.7, 12.118, 9.538], [0.777, 10.897, 6.926]], "S": [[10.628, 1.441, 11.576], [13.018, 11.245, 6.389], [13.467, 7.02, 12.975], [3.476, 11.093, 8.805], [7.361, 11.083, 6.453], [12.961, 2.663, 9.216], [13.896, 13.273, 3.594], [5.98, 4.617, 5.068], [4.777, 3.1, 1.949], [8.159, 2.218, 14.349], [11.51, 5.486, 10.142], [7.198, 9.916, 3.295], [11.251, 0.872, 4.28], [10.047, 10.025, 8.829], [13.761, 0.247, 12.045], [0.882, 5.164, 1.604], [12.428, 10.309, 14.13], [6.308, 4.377, 8.332], [3.88, 3.578, 10.507], [14.206, 2.084, 2.501]], "Se": [[2.286, 8.639, 11.445], [7.839, 1.786, 3.469], [8.813, 11.404, 0.327], [9.044, 4.912, 12.091], [2.776, 13.248, 1.929], [4.857, 13.393, 5.531], [4.23, 7.361, 8.3], [4.494, 12.837, 12.859], [5.507, 14.174, 0.156], [9.865, 6.351, 8.823], [4.765, 0.976, 8.267], [10.556, 8.782, 5.49], [13.038, 9.286, 10.392], [5.968, 1.006, 6.231], [4.787, 7.642, 3.42], [1.876, 6.438, 0.094], [0.331, 9.479, 3.38], [9.508, 3.349, 6.558], [0.904, 8.637, 7.625], [10.773, 13.831, 8.344], [6.289, 8.501, 14.273], [11.21, 11.309, 2.988], [4.04, 5.631, 14.162], [14.191, 1.3, 6.216], [3.434, 2.37, 3.56], [13.041, 7.908, 2.754], [2.03, 0.689, 5.677], [8.763, 14.33, 7.154], [2.661, 4.187, 6.93], [9.753, 7.905, 1.613], [7.842, 0.037, 14.238], [7.126, 10.634, 11.286], [6.733, 5.336, 12.194], [7.414, 12.589, 10.02], [11.423, 0.251, 0.708], [5.681, 13.257, 3.262], [6.268, 8.226, 9.149], [5.315, 11.018, 2.799], [3.029, 14.156, 11.617], [1.535, 12.163, 8.801], [0.863, 5.731, 9.791], [2.12, 2.362, 13.912], [9.625, 6.707, 4.956], [2.303, 11.167, 5.078], [12.936, 5.54, 6.614], [0.923, 12.946, 0.492], [0.31, 1.519, 8.556], [8.654, 12.632, 5.55], [12.756, 3.659, 13.612], [2.889, 6.383, 3.838], [7.543, 7.556, 7.259], [7.51, 5.359, 1.641], [10.806, 12.028, 11.631], [10.924, 3.941, 2.65], [7.25, 1.747, 10.713], [9.826, 8.298, 12.327]]}}, "structure_relaxed_by_dft": {"cubic_cell_side_angstrom": 14.315, "positions_angstrom": {"Ge": [[0.236, 3.243, 0.709], [8.699, 2.55, 12.29], [3.714, 4.367, 4.789], [6.04, 3.823, 10.45], [13.223, 11.172, 4.151], [0.168, 7.589, 11.042], [1.26, 0.298, 13.15], [9.829, 2.57, 4.43], [6.516, 3.693, 3.076], [8.02, 9.308, 1.257], [12.056, 8.739, 12.439], [11.934, 1.757, 2.442], [9.142, 10.568, 12.464], [13.184, 4.885, 8.851], [5.541, 6.676, 1.302], [8.803, 9.515, 6.983], [2.749, 8.931, 9.097], [10.531, 5.462, 6.717], [1.642, 13.269, 4.081], [11.605, 9.313, 1.617], [4.252, 3.245, 8.282], [12.067, 1.396, 13.176], [9.694, 12.099, 9.495], [0.827, 10.892, 6.9]], "S": [[10.52, 1.47, 11.571], [12.993, 11.242, 6.392], [13.367, 6.975, 12.902], [3.554, 11.022, 8.754], [7.362, 11.128, 6.386], [12.967, 2.663, 9.255], [13.829, 13.21, 3.496], [5.915, 4.631, 5.019], [4.785, 3.006, 1.882], [7.968, 2.141, 0.031], [11.44, 5.437, 10.112], [7.298, 9.765, 3.328], [11.194, 0.79, 4.333], [10.007, 9.996, 8.804], [13.624, 0.23, 12.034], [0.851, 5.165, 1.646], [12.411, 10.264, 14.056], [6.222, 4.323, 8.25], [3.802, 3.553, 10.457], [14.15, 2.031, 2.553]], "Se": [[2.235, 8.694, 11.433], [7.78, 1.729, 3.527], [8.821, 11.332, 0.384], [8.959, 4.905, 12.124], [2.841, 13.285, 1.952], [4.915, 13.49, 5.319], [4.237, 7.196, 8.467], [4.426, 12.828, 12.264], [5.367, 13.81, 14.192], [9.823, 6.35, 8.8], [4.737, 0.904, 8.177], [10.487, 8.772, 5.446], [12.966, 9.246, 10.308], [6.036, 1.106, 6.188], [4.791, 7.601, 3.4], [1.824, 6.418, 0.107], [0.377, 9.434, 3.412], [9.457, 3.342, 6.622], [0.929, 8.619, 7.587], [10.83, 13.787, 8.318], [6.31, 8.448, 14.199], [11.174, 11.228, 2.962], [3.988, 5.607, 14.1], [14.066, 1.128, 6.357], [3.347, 2.384, 3.48], [13.021, 7.861, 2.8], [1.965, 0.801, 5.59], [8.819, 0.001, 7.152], [2.579, 4.132, 6.88], [9.8, 7.78, 1.55], [7.687, 14.276, 14.162], [7.081, 10.72, 11.26], [6.661, 5.393, 12.111], [7.425, 12.651, 9.967], [11.305, 0.209, 0.762], [5.925, 13.192, 3.158], [6.263, 8.197, 9.159], [5.449, 10.932, 2.861], [2.867, 0.002, 11.374], [1.643, 12.14, 8.768], [0.907, 5.729, 9.751], [2.082, 2.405, 13.841], [9.583, 6.684, 4.919], [2.329, 11.169, 5.032], [12.897, 5.503, 6.581], [1.067, 12.882, 0.441], [0.393, 1.506, 8.648], [8.724, 12.623, 5.521], [12.64, 3.632, 13.669], [2.848, 6.411, 3.85], [7.469, 7.541, 7.206], [7.508, 5.308, 1.646], [10.783, 12.013, 11.611], [10.845, 3.875, 2.72], [7.152, 1.748, 10.702], [9.73, 8.283, 12.228]]}}, "run_times": ["melt and quench on a learned NEP in LAMMPS, and an anneal on PET-MAD-S 1.6, 6 runs (100 atoms): 735 to 1,158 s each on 4 vCPUs (AMD EPYC, Intel Xeon).", "r²SCAN+rVV10 relaxation in VASP, 6 runs (100 atoms): 412 to 1,445 s each on 16 vCPUs (AMD EPYC).", "r²SCAN response to a field in VASP, 4 runs (100 atoms): 1,156 to 3,395 s each on 16 vCPUs (AMD EPYC, Intel Xeon).", "r²SCAN+rVV10 force constants in VASP, 4 runs (100 atoms): 768 to 1,332 s each on 16 vCPUs (AMD EPYC).", "r²SCAN+rVV10 elastic constants in VASP, 6 runs (100 atoms): 1,032 to 1,467 s each on 16 vCPUs (AMD EPYC, Intel Xeon).", "HSE06 levels in VASP, 4 runs (100 atoms): 201 to 232 s each on 16 vCPUs (AMD EPYC).", "r²SCAN optical spectrum in VASP, 4 runs (100 atoms): 558 to 859 s each on 16 vCPUs (AMD EPYC, Intel Xeon)."]}